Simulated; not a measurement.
{"formula": "BaPdUO6", "space_group": "P-31c", "property": "spin–orbit splittings at the band edges", "method": {"name": "r²SCAN with spin–orbit coupling", "program": "dft", "known_error": "In our tests on 11 semiconductors with no atom heavier than tellurium, r²SCAN's split-off energies were typically 5% under the measured ones (in Carrier and Wei, arXiv:cond-mat/0403409), while its gaps are usually too narrow, and its spin splittings have had only one test against measurement (Sakano et al., arXiv:1205.3005)."}, "notes": ["The bands, and so the gap, were made self-consistent with spin–orbit coupling, with no atom moved.", "The crystal has an inversion, which with time reversal keeps every level twofold, so no band's spins are split.", "The remaining notes are on the crystal's structure and ground state.", "Where empty 5f levels set the gap, that in r²SCAN can be far narrower than a hybrid functional's, and we haven't tested it against measurement.", "With spin–orbit coupling a gap in r²SCAN is usually too narrow, so it needn't be nearer the real one than the gap without."], "structure": {"cell": {"a": 5.396, "c": 11.733}, "sites": [["Ba", "2b", 0, 0, 0], ["Pd", "2c", "1/3", "2/3", 0.25], ["U", "2d", "2/3", "1/3", 0.25], ["O", "12i", 0.0101, 0.3739, 0.1538]], "relaxed_in": "r²SCAN", "starting_structure": "a calculated one from the Alexandria database"}, "values": {"r²SCAN_gap_without_the_coupling_eV": 1.64, "r²SCAN_gap_with_the_coupling_eV": 1.35, "valence_top_at": "Γ", "conduction_bottom_at": "Γ", "valence_spin_splitting_meV": 0, "valence_spin_splitting_coefficient_α_eV_Å": 0, "conduction_spin_splitting_meV": 0, "conduction_spin_splitting_coefficient_α_eV_Å": 0}, "ground_state": {"method": "r²SCAN", "program": "dft", "energy_above_hull_meV_per_atom": 65, "magnetic_order": "none"}, "notes_on_the_results": {"notes": ["Without the coupling, neither edge is a threefold level that lies clear of the other bands, so no split-off energy is given."]}, "run_times": {"this_property": ["r²SCAN+SOC single point with band energies (18 atoms, 48 k-points, with a search for the band edges over many further k-points): 27 s on 16 vCPUs (Intel Xeon)."]}}